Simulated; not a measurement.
{"formula": "Nb3VMn8", "space_group": "P1", "property": "altermagnetism and spin splitting", "method": {"name": "r²SCAN", "program": "dft", "known_error": "Its classing of a given order agreed with a second analysis for all 137 antiferromagnets in our tests, so it is as sure as the calculated order and structure."}, "notes": ["The remaining notes are on the crystal's structure and ground state.", "A non-collinear magnetic order, of which none was calculated, may be lower.", "r²SCAN can give a metal moments that are too large, or that the real one lacks, and can choose the wrong order.", "r²SCAN's large moments on Mn made several metals' volumes over 5% too large in our tests."], "structure": {"cell": {"a": 4.976, "b": 4.981, "c": 8.506, "alpha": 73.84, "beta": 74.32, "gamma": 60.34}, "sites": [["Nb", "1a", 0, 0, 0], ["Nb", "1a", 0.1167, 0.1256, 0.6221], ["Nb", "1a", 0.5105, 0.4535, 0.4933], ["V", "1a", 0.6319, 0.5725, 0.1193], ["Mn", "1a", 0.0505, 0.5332, 0.3019], ["Mn", "1a", 0.0634, 0.5548, 0.8113], ["Mn", "1a", 0.0767, 0.0157, 0.3097], ["Mn", "1a", 0.3154, 0.2889, 0.0607], ["Mn", "1a", 0.5476, 0.5651, 0.8063], ["Mn", "1a", 0.5618, 0.0234, 0.3098], ["Mn", "1a", 0.575, 0.0449, 0.815], ["Mn", "1a", 0.8166, 0.7873, 0.5595]], "relaxed_in": "r²SCAN", "starting_structure": "a calculated one from the Alexandria database"}, "values": {"is_altermagnet": false, "largest_spin_moment_within_a_sphere_μB": 3.02}, "ground_state": {"method": "r²SCAN", "program": "dft", "energy_above_hull_meV_per_atom": 70, "magnetic_order": "antiferromagnetic"}, "notes_on_the_results": {"notes": ["In the calculated order, spins are opposed in all of the Mn1–Mn4 pairs at 2.40 Å and in all of the Mn2–Mn5 pairs at 2.42 Å. An element's sites are numbered as they come in the structure. The real crystal's pattern can be another.", "It isn't an altermagnet, since a translation takes one spin's atoms to the other's, which makes the two spins' bands the same at every k-point. None of the orders that were searched is one.", "The remaining notes are on the crystal's structure and ground state.", "The crystal's relaxation began in space group R3m with 12 atoms in the primitive cell, and didn't keep that symmetry."]}}